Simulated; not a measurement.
{"formula": "HfZrO4", "space_group": "P2_1", "property": "point defect", "of": {"defect": "O vacancy", "site": ["O", "2a", 0.428, 0.1387, 0.3662]}, "method": {"name": "r²SCAN supercell at one k-point, searched from several starting structures in PBEsol, corrected for its size, and set against HSE06's band edges, with the energies of the states that are stable or nearly so from a larger supercell of 192 atoms", "program": "VASP 6.6.1, with our DFT code for the band edges and the permittivity, and pydefect 0.10.1 for the correction", "known_error": "Seven anion vacancies' levels were 0.6 eV from measured ones on average; formation energies were 0.5 eV off for Schottky and Frenkel pairs, nearly all in halides, and a like calculation of neutral oxygen vacancies was 0.8 eV off; those tests had no larger supercell."}, "notes": ["A charge more negative than −2 would be unusual for this defect, and isn't counted. Its last electrons may be trapped on the host's atoms beside it. Whether a charge more negative than −2 is stable isn't known, since that turns on an energy that this method can't give.", "The remaining notes are on the crystal's structure and ground state.", "The gap in r²SCAN is typically 20 to 30% too narrow, by our tests."], "caution": "Some of these results are doubtful; see the notes after them.", "values": {"host_band_gap_eV": 5.71, "stable_charges": [2, 1, 0, -1, -2], "further_charges_may_be_stable": true, "transition_levels": [{"charges": "+2/+1", "above_valence_band_eV": 3.52, "below_conduction_band_eV": 2.19}, {"charges": "+1/0", "above_valence_band_eV": 4.04, "below_conduction_band_eV": 1.66}, {"charges": "0/-1", "above_valence_band_eV": 4.91, "below_conduction_band_eV": 0.8}, {"charges": "-1/-2", "above_valence_band_eV": 4.98, "below_conduction_band_eV": 0.72}], "formation_energy_with_fermi_level_at_valence_band_top_eV": {"+2": -6.36, "+1": -2.84, "0": 1.2, "-1": 6.11, "-2": 11.09}, "formation_energy_with_fermi_level_in_mid_gap_eV": -0.65, "growth_for_these_energies": {"favours_the_defect": "most", "chemical_potentials_from_elements_at_0_K_eV": {"O": -5.42}, "in_equilibrium_with": ["the phases into which the crystal would decompose, in its place", "solid HfO₂ from the Materials Project", "solid ZrO (structure by analogy)"]}, "opposite_growth": {"chemical_potentials_from_elements_at_0_K_eV": {"O": -1.1}, "in_equilibrium_with": ["the phases into which the crystal would decompose, in its place", "O₂ gas at 1000 K and 1 bar"], "adds_to_formation_energy_eV": 4.32}, "unpaired_electrons": {"+2": 0, "+1": 1, "0": 0, "-1": 1, "-2": 0}, "capture_of_a_carrier": {"charge_before": 1, "captures": "hole", "zero_phonon_line_eV": 3.52, "relaxation_energy_eV": 0.98, "mean_phonon_energy_meV": 53, "huang_rhys_factor": 18.6, "classical_barrier_to_nonradiative_capture_eV": 1.64, "emission_peak_if_radiative_eV": 2.53, "emission_width_at_300_K_eV": 0.61}}, "structure": {"cell": {"a": 5.051, "b": 5.078, "c": 5.267, "beta": 90.03}, "sites": [["Hf", "2a", 0.2324, 0, 0.032], ["Zr", "2a", 0.2341, 0.5011, 0.4687], ["O", "2a", 0.0367, 0.2498, 0.7327], ["O", "2a", 0.0386, 0.7501, 0.7709], ["O", "2a", 0.428, 0.1387, 0.3662], ["O", "2a", 0.4338, 0.6433, 0.133]], "relaxed_in": "r²SCAN", "starting_structure": "an ordered model of a disordered alloy, made by putting other elements into a structure from the Materials Project or the Crystallography Open Database and relaxing it with the learned potential PET-OMat"}, "ground_state": {"method": "r²SCAN", "program": "our DFT code", "energy_above_hull_meV_per_atom": 19, "magnetic_order": "none"}, "notes_on_the_results": {"notes": ["Charges from +2 to −4 were calculated, in a supercell of 96 atoms whose images lie 10.5 Å apart. There, at one mean-value k-point, away from Γ, VASP relaxed 37 defect structures with PBEsol, and then, with r²SCAN, the best at each charge that the defect held. A relaxation stops, often at its first step in the second functional, once it is predicted to gain under 4 meV more in the first or 8 meV in the second, and that gain is counted. One that runs out of steps may have up to 50 meV left. The size correction (after Kumagai and Oba) uses a static permittivity of 20 to 26 by axis. Each of three sites of O had its own search through the charges. The numbers here are for the site O3, on which the defect costs least in r²SCAN, to within 0.1 eV, in mid-gap. Of the four sites that O has, only three were calculated.", "Aligned by the mean electrostatic potential, HSE06's valence-band top lies 0.72 eV below r²SCAN's, and its conduction-band bottom 0.42 eV above r²SCAN's, whose gap is 4.57 eV with the supercell's settings. These values leave out spin–orbit coupling, which narrows the ground state's gap by 0.03 eV. Unless it is said below, a deep level stays put while those edges move, so its depth changes by that edge's shift.", "With r²SCAN, VASP also relaxed the states that are stable or nearly so in a larger supercell, of 192 atoms whose images lie 14.3 Å apart, and corrected them likewise. That changed their energies by −0.02 eV at +2, 0.00 eV at +1, +0.01 eV at 0, +0.03 eV at −1, +0.06 eV at −2, +0.18 eV at −3 and +0.21 eV at −4. The results include those changes, while the structures, the relaxation that follows a capture and any other state's energy are the first cell's. Counting from the valence-band top, the first cell alone gave (+2/+1) at 3.50 eV; (+1/0) at 4.03 eV; (0/−1) at 4.89 eV; (−1/−2) at 4.95 eV; (−2/−3) at 4.99 eV; (−3/−4) at 5.37 eV. Not all of that is settled. A still larger cell might move (−2/−3) by up to as much again, either way.", "At a charge of +2, its 2 nearest Zr (at first 2.04 to 2.15 Å away) move about 0.25 Å outwards, and its nearest Hf (at first 2.14 Å away) moves about 0.25 Å outwards. At a charge of +1, with one unpaired electron and 65% of the atoms' spin on two Zr and one Hf, its 2 nearest Zr (at first 2.04 to 2.15 Å away) move about 0.1 Å outwards, and its nearest Hf (at first 2.14 Å away) moves about 0.15 Å outwards. At a charge of 0, its 2 nearest Zr (at first 2.04 to 2.15 Å away) move by under 0.05 Å on average, and its nearest Hf (at first 2.14 Å away) moves by under 0.05 Å on average. At a charge of −1, with one unpaired electron and 60% of the atoms' spin on two Zr, its 2 nearest Zr (at first 2.04 to 2.15 Å away) move about 0.1 Å inwards, and its nearest Hf (at first 2.14 Å away) moves by under 0.05 Å on average. At a charge of −2, its 2 nearest Zr (at first 2.04 to 2.15 Å away) move about 0.2 Å inwards, and its nearest Hf (at first 2.14 Å away) moves about 0.05 Å inwards.", "These energies put the crystal 19 meV per atom above its competing phases of other formulas, which is within the functional's error, so it is taken as level with them, which narrows the chemical potentials' range or fixes them.", "At a charge of +1 the defect can capture a hole from the valence-band top, which frees 3.52 eV. The atoms then move, by 2.7 amu^½ Å in mass-weighted distance, and give 0.98 eV to phonons, so the emission peaks at 2.53 eV. Of that relaxation, 0.29 eV is the correction for the cell's size, mostly for the ions' polarisation beyond it. The motion and its forces are only those within the cell. By the forces that set off that motion, the phonons' mean energy is 53 meV, and so the Huang–Rhys factor is 19. That makes the band 0.53 eV wide at half its height in the cold, and 0.61 eV at 300 K. The two states' parabolas cross 1.6 eV up, which is the classical barrier to capture without light. Any error in HSE06's gap passes into these energies. Stiff modes rule the phonons' mean energy, so the Huang–Rhys factor is a lower bound. The hole is taken from its band's edge, though by this method it first traps itself in this crystal, by 0.58 eV, which would lower the zero-phonon line by as much. In our tests in GaN, this method's emission peaks were 0.15 to 0.9 eV too low.", "The levels on the other sites are only for information, and are from r²SCAN's energies in the first supercell, counted from HSE06's valence-band top. On O1 it costs 0.02 eV less in mid-gap, and has (+2/+1) at 3.49 eV; (+1/0) at 3.80 eV; (0/−1) at 4.99 eV; (−1/−2) at 5.27 eV. On O2 it costs 0.06 eV more in mid-gap, and has (+2/+1) at 3.59 eV; (+1/0) at 3.75 eV; (0/−1) at 4.93 eV; (−1/−2) at 5.22 eV. Another site is within 0.1 eV of the cheapest somewhere in the gap, and its donor level may differ from the reported site's by over 0.25 eV, so the real crystal may have both sites' levels.", "These numbers aren't settled, and are only for information. With the Fermi level at the valence-band top, the formation energy came out at 16.20 eV at a charge of −3 and 21.60 eV at −4. Counted from the valence-band top, the runs put the level (−2/−3) at 5.11 eV and the level (−3/−4) at 5.39 eV.", "O₂ is taken as no richer than at 1000 K and 1 bar, and all else is at 0 K. With the Fermi level less than 3.18 eV above the valence-band top, or less than 0.16 eV below the conduction-band bottom, its energy is below zero, so it would form until it had pushed the Fermi level back.", "The charge −1 is stable by only 0.04 eV, which is within this method's error, so it may not be stable at all. An element's sites are numbered in the order in which the structure lists them. HSE06 often makes so wide a gap too narrow, by a few tenths of an eV or, in the widest, by over 2 eV, so levels may lie further from one edge or both than is given, and one just inside the true gap may be missed. The edges' error also passes into the formation energies of charged states, and of those with a shallow or localised carrier."]}, "run_times": {"this_property": ["Our DFT code, r²SCAN single point (12 atoms, 90 k-points): 17 s on 4 vCPUs (Intel Xeon Platinum 8488C).", "Our DFT code, HSE06 single point with band energies (12 atoms, 36 k-points, bands at 9 k-points): 2.0 min on 16 vCPUs (AMD EPYC).", "Our DFT code, r²SCAN single point with band energies (12 atoms, 128 k-points, bands at 4 k-points): 21 s on 4 vCPUs (Intel Xeon).", "Our DFT code, r²SCAN DFPT Γ-point phonons, permittivity and Born charges with their ground state (12 atoms, 90 k-points, 90-point k-mesh for the density and further k-points of its own for the field's response): 1.8 min on 4 vCPUs (Intel Xeon 6975P-C).", "pydefect, finite-size charge corrections, 53 runs: 1 to 4 s each on 4 vCPUs, summing to 2.2 min.", "Its runs, timed or not, include those on the perfect crystal, and any on an element, but not those behind its hull of competing phases."]}}